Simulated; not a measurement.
{"formula": "SiC", "space_group": "P6_3mc", "property": "phonon spectrum", "method": {"name": "harmonic phonons by finite displacements in r²SCAN", "program": "The DFT code for the forces and phonopy 4.13 for the interpolation, with our own scripts for the force constants and sums", "known_error": "In our tests of r²SCAN on insulators without moments, the highest optical frequency at Γ, without any longitudinal shift, was typically 1.3% from the measured one (91 crystals) and the entropy at 298 K 1.2% (62), with nine in ten within about 6 and 4%, but one soft polar mode was 30% too low."}, "notes": ["The force constants are from frozen waves at 8 distinct wavevectors, on a superlattice that is at least 10 Å across.", "The LO–TO splitting is from Born charges and ε∞ found by perturbation theory with r²SCAN.", "The optical frequencies at Γ are without the shift of the longitudinal modes.", "The sums over the modes are given whether or not the crystal survives to each temperature, and leave out anharmonicity and thermal expansion.", "An instability between the calculated wavevectors could be missed, as could a weak one to a uniform strain.", "The Debye temperature is that of a Debye spectrum with the same mean frequency, and can lie far from the usual one, which rests on the sound waves.", "The dispersion's lines are in the reciprocal axes of the conventional cell, and run from Γ up to the wave that doubles the primitive cell. A point with * is interpolated, which is least sure for the lowest branches, and can make a real mode imaginary. At ζ = 0 the longitudinal modes have their shift for that direction.", "The remaining notes are on the crystal's structure and ground state.", "The gap in r²SCAN is typically 20 to 30% too narrow, by our tests."], "caution": "The crystal's structure or ground state is in some doubt; see the notes after the results.", "values": {"has_imaginary_modes": false, "highest_frequency_cm-1": 978, "optical_frequencies_at_gamma_cm-1": [147, 147, 151, 151, 239, 239, 244, 244, 272, 272, 284, 286, 508, 516, 616, 769, 769, 772, 772, 780, 780, 790, 791, 791, 792, 792, 800, 800, 845, 891, 896, 949, 955], "highest_longitudinal_frequency_at_gamma_cm-1": 978, "frequencies_at_zone_boundary_cm-1": {"A": [79, 79, 79, 79, 146, 146, 204, 204, 204, 204, 264, 264, 264, 264, 409, 409, 587, 587, 770, 770, 770, 770, 784, 784, 784, 784, 798, 798, 798, 798, 861, 861, 926, 926, 968, 968], "M": [272, 295, 309, 312, 327, 359, 361, 367, 374, 377, 412, 431, 552, 554, 597, 609, 619, 619, 758, 763, 763, 768, 769, 769, 770, 770, 772, 772, 789, 789, 842, 845, 850, 851, 862, 864], "L": [283, 283, 305, 305, 338, 338, 373, 373, 384, 384, 411, 411, 571, 571, 578, 578, 629, 629, 763, 763, 764, 764, 768, 768, 772, 772, 772, 772, 789, 789, 839, 839, 857, 857, 861, 861]}, "dispersion_cm-1": {"(ζ, 0, 0)": {"ζ = 0": [0, 0, 0, 147, 147, 151, 151, 239, 239, 244, 244, 272, 272, 284, 286, 508, 516, 616, 769, 769, 772, 772, 780, 780, 790, 791, 791, 792, 792, 800, 845, 891, 896, 949, 955, 978], "ζ = 1/4*": [207, 217, 262, 266, 267, 279, 321, 326, 346, 353, 386, 388, 424, 428, 436, 499, 505, 555, 767, 768, 771, 773, 776, 777, 782, 785, 785, 786, 790, 796, 859, 879, 881, 922, 923, 939], "ζ = 1/2": [272, 295, 309, 312, 327, 359, 361, 367, 374, 377, 412, 431, 552, 554, 597, 609, 619, 619, 758, 763, 763, 768, 769, 769, 770, 770, 772, 772, 789, 789, 842, 845, 850, 851, 862, 864]}, "(ζ, ζ, 0)": {"ζ = 0": [0, 0, 0, 147, 147, 151, 151, 239, 239, 244, 244, 272, 272, 284, 286, 508, 516, 616, 769, 769, 772, 772, 780, 780, 790, 791, 791, 792, 792, 800, 845, 891, 896, 949, 955, 978], "ζ = 1/3": [338, 338, 348, 373, 383, 383, 444, 444, 449, 473, 475, 475, 527, 527, 545, 548, 565, 565, 743, 743, 754, 756, 761, 761, 764, 768, 768, 772, 814, 814, 846, 846, 862, 862, 864, 865], "ζ = 1/2": [272, 295, 309, 312, 327, 359, 361, 367, 374, 377, 412, 431, 552, 554, 597, 609, 619, 619, 758, 763, 763, 768, 769, 769, 770, 770, 772, 772, 789, 789, 842, 845, 850, 851, 862, 864]}, "(0, 0, ζ)": {"ζ = 0": [0, 0, 0, 147, 147, 151, 151, 239, 239, 244, 244, 272, 272, 284, 286, 509, 516, 616, 769, 769, 772, 772, 780, 780, 791, 791, 792, 792, 800, 800, 845, 891, 896, 949, 955, 973], "ζ = 1/4*": [40, 40, 74, 116, 116, 178, 178, 217, 225, 225, 255, 255, 270, 270, 349, 464, 554, 609, 769, 769, 772, 772, 782, 782, 788, 788, 795, 795, 799, 799, 849, 876, 911, 940, 962, 971], "ζ = 1/2": [79, 79, 79, 79, 146, 146, 204, 204, 204, 204, 264, 264, 264, 264, 409, 409, 587, 587, 770, 770, 770, 770, 784, 784, 784, 784, 798, 798, 798, 798, 861, 861, 926, 926, 968, 968]}}, "density_of_states": {"bin_width_cm-1": 50, "percent_of_modes": [0, 0, 1, 1, 2, 6, 9, 10, 6, 4, 5, 6, 1, 0, 1, 31, 3, 12, 3, 1]}, "mean_frequency_cm-1": 602, "mean_frequency_by_element_cm-1": {"Si": 469, "C": 735}, "debye_temperature_of_the_mean_frequency_K": 1156, "widest_gap_cm-1": 113, "branch_groups": [{"branches": 18, "range_cm-1": [0, 629], "kinetic_energy_percent": {"Si": 84, "C": 16}}, {"branches": 12, "range_cm-1": [742, 814], "kinetic_energy_percent": {"C": 82, "Si": 18}}, {"branches": 6, "range_cm-1": [839, 978], "kinetic_energy_percent": {"C": 87, "Si": 13}}], "zero_point_energy_meV_per_atom": 112.0, "vibrational_free_energy_meV_per_atom": {"50 K": 112, "100 K": 112, "200 K": 110, "298 K": 104, "600 K": 58, "1000 K": -51}, "vibrational_entropy_J_per_K_mol_atoms": {"50 K": 0.1, "100 K": 0.7, "200 K": 3.9, "298 K": 8.1, "600 K": 20.2, "1000 K": 31.6}, "isochoric_heat_capacity_J_per_K_mol_atoms": {"50 K": 0.2, "100 K": 2.1, "200 K": 8.0, "298 K": 13.2, "600 K": 20.7, "1000 K": 23.3}, "isochoric_specific_heat_at_298_K_J_per_g_K": 0.66, "mean_on_site_force_constant_N_per_m": {"Si": 421, "C": 406}, "rms_displacement_along_one_axis_at_298_K_Å": {"Si": 0.049, "C": 0.054}, "rms_displacement_along_one_axis_at_0_K_Å": {"Si": 0.039, "C": 0.047}, "rms_displacement_by_axis_at_298_K_Å": {"Si": {"c": 0.05, "perpendicular to c": 0.049}, "C": {"c": 0.054, "perpendicular to c": 0.054}}}, "measured": ["The measured heat capacity is 13.35 J/(K·mol of atoms), at 298.15 K, from a thermochemical table (quoted by the CRC Handbook of Chemistry and Physics, 2000).", "The measured standard entropy is 8.25 J/(K·mol of atoms), at 298.15 K, from a thermochemical table (quoted by the CRC Handbook of Chemistry and Physics, 2000).", "A measured heat capacity is at constant pressure, and so tends to lie above one at constant volume. It also includes any share of the spins and of the conduction electrons.", "A measured entropy includes any share of the spins and of the conduction electrons, and what expansion adds, which a value at a fixed volume leaves out.", "Measured: Debye temperature 1200 K (6H, 300 K).", "Measured: heat capacity 26.8 J/(mol K) (6H, 300 K).", "Measured: heat capacity 27.6 J/(mol K) (α (6H), single crystal).", "Measured on SiC (3-layer polytype, F-43m): highest zone-centre phonon 795 cm⁻¹ (Raman).", "Measured: standard entropy 16.5 J/(mol K) (6-layer polytype, 298.15 K, evaluated compilation).", "Measured: standard entropy 16.5 J/(mol K), or 8.25 J/(K·mol of atoms) (6-layer polytype, 298.15 K, evaluated compilation).", "Measured on SiC (β, F-43m): zone-centre LO phonon 970 cm⁻¹.", "Measured on SiC (phase not stated): zone-centre LO phonon 970 cm⁻¹ (infrared lattice spectrum).", "Measured on SiC (phase not stated): zone-centre LO phonon 960 cm⁻¹ (single crystal, infrared Lorentz oscillator parameter)."], "structure": {"cell": {"a": 3.079, "c": 15.106}, "sites": [["Si", "2a", 0, 0, 0], ["Si", "2b", "1/3", "2/3", 0.1668], ["Si", "2b", "1/3", "2/3", 0.8333], ["C", "2a", 0, 0, 0.3746], ["C", "2b", "1/3", "2/3", 0.0418], ["C", "2b", "1/3", "2/3", 0.7083]], "relaxed_in": "r²SCAN", "starting_structure": "a measured one from the Crystallography Open Database"}, "ground_state": {"method": "r²SCAN", "program": "dft", "energy_above_hull_meV_per_atom": 0, "magnetic_order": "none"}, "notes_on_the_results": {"notes": ["The zone's boundary is listed only where a wave doubles the cell. The softest mode there has 70% of its kinetic energy on Si and 30% on C, and moves the atoms mostly perpendicular to c.", "The remaining notes are on the crystal's structure and ground state.", "One structure of this formula that might lie lower, SiC (a second form in space group R3m, with 98 atoms in its primitive cell), went uncalculated, so the energy above the hull may be too low."]}, "run_times": {"this_property": ["r²SCAN single point (12 atoms, 216 k-points): 5 s on 4 vCPUs (AMD EPYC).", "r²SCAN single point, 69 runs: from 4 s (12 atoms, 216 k-points) to 54 s (72 atoms, 36 k-points) on 16 vCPUs, summing to 23 min.", "r²SCAN DFPT permittivity and Born charges with their ground state (12 atoms, 128 k-points, 128-point k-mesh for the field's response in a reduced basis): 27 s on 16 vCPUs (Intel Xeon).", "phonopy, phonon spectrum and thermal properties from given force constants (12 atoms): 3 s on 4 vCPUs (AMD EPYC).", "phonopy, phonon density of states from given force constants (12 atoms): 2 s on 4 vCPUs (AMD EPYC).", "phonopy, phonon dispersion from given force constants (12 atoms): 2 s on 4 vCPUs (AMD EPYC).", "Together these used 6.2 vCPU-hours."]}}